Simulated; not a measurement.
{"formula": "CdZnTe2", "space_group": "P-4m2", "property": "point defect", "of": {"defect": "Te vacancy"}, "method": {"name": "DD-RSH-CAM supercell at one k-point, with the atoms held where r²SCAN+rVV10 left them after a search in PBEsol, and corrected for its size", "program": "VASP 6.6.1, with our DFT code for the band gap and the permittivities, and pydefect 0.10.1 for the correction", "known_error": "Seven anion vacancies' levels were 0.2 eV from measured ones on average."}, "notes": ["Charges from +2 to −4 were calculated, in a supercell of 48 atoms whose images lie 11.8 Å apart. There, at one mean-value k-point, away from Γ, VASP relaxed 20 defect structures with PBEsol, and then, with r²SCAN+rVV10, the best at each charge that the defect held. A relaxation stops, often at its first step in the second functional, once it is predicted to gain under 4 meV more in the first or 8 meV in the second, and that gain is counted. One that runs out of steps may have up to 50 meV left. The size correction (after Kumagai and Oba) uses a static permittivity of 10.4 to 10.6 by axis.", "Only the nearest neighbours are listed, so longer bonds may be left out.", "The remaining notes are on the crystal's structure and ground state.", "The gap in r²SCAN+rVV10 is typically 20 to 30% too narrow, by our tests.", "With spin–orbit coupling a gap in r²SCAN+rVV10 is usually too narrow, so it needn't be nearer the real one than the gap without."], "values": {"host_band_gap_eV": 2.25, "stable_charges": [2, 0, -2], "transition_levels": [{"charges": "+2/0", "above_valence_band_eV": 0.83, "below_conduction_band_eV": 1.42}, {"charges": "0/-2", "above_valence_band_eV": 1.92, "below_conduction_band_eV": 0.33}]}, "structure": {"cell": {"a": 4.436, "c": 6.346}, "sites": [["Cd", "1a", 0, 0, 0], ["Zn", "1c", 0.5, 0.5, 0.5], ["Te", "2g", 0, 0.5, 0.2705]], "relaxed_in": "r²SCAN+rVV10", "starting_structure": "an ordered model of a disordered alloy, made by putting other elements into a structure from the Materials Project or the Crystallography Open Database and relaxing it with the learned potential PET-OMat"}, "ground_state": {"method": "r²SCAN+rVV10", "program": "our DFT code", "energy_above_hull_meV_per_atom": 12, "magnetic_order": "none"}, "notes_on_the_results": {"notes": ["VASP then ran DD-RSH-CAM on five of the defect's structures and on the perfect cell, with the atoms held. Those are the states that were stable in r²SCAN or might become so, and the hybrid hasn't tested any other charge. The valence-band top is the perfect cell's highest level, moved by r²SCAN's step from its k-point to the true top, and the gap of 2.2 eV is DD-RSH-CAM's by our DFT code. These values leave out spin–orbit coupling, which narrows the ground state's gap by 0.27 eV. DD-RSH-CAM's share of exact exchange falls from 100% at short range to 13% at long range, which is the inverse of the crystal's electronic permittivity, and is half way between at 0.4 Å.", "As the Fermi level rises through the gap, the defect's charge goes from +2 to 0, then −2. (+2/0) lies 0.83 eV above the valence-band top and 1.42 eV below the conduction-band bottom. It takes more than one electron at once (negative U), and there the charge +1 lies 0.38 eV higher. (0/−2) lies 1.92 eV above the valence-band top and 0.33 eV below the conduction-band bottom. It takes more than one electron at once (negative U), and there the charge −1 lies 0.19 eV higher.", "Counting from the valence-band top, the study from r²SCAN+rVV10's energies, in HSE06's gap of 1.8 eV, has (+2/0) at 0.56 eV; (0/−2) at 1.58 eV. That puts (+2/0) 1.26 eV and (0/−2) 0.24 eV below HSE06's conduction-band bottom.", "At a charge of +2, its 2 nearest Zn (at first 2.65 Å away) move about 0.7 Å outwards, and its 2 nearest Cd (at first 2.80 Å away) move about 0.6 Å outwards. At a charge of 0, its 2 nearest Zn (at first 2.65 Å away) move about 0.6 Å outwards, and its 2 nearest Cd (at first 2.80 Å away) move about 0.8 Å inwards. At a charge of −2, one Zn atom nearby moves 1.4 Å, and then has 1 Zn at 2.42 Å and 2 Te at 2.76 Å, while one other Zn atom moves 0.7 Å.", "The remaining notes are on the crystal's structure and ground state.", "Another structure of this formula, one from the Materials Project in space group I-42d, lies 8 meV per atom below the crystal."]}, "run_times": {"this_property": ["Our DFT code, r²SCAN DFPT permittivity and Born charges with their ground state (4 atoms, 245 k-points, 700-point k-mesh for the density and further k-points of its own for the field's response): 1.7 min on 4 vCPUs (Intel Xeon Platinum 8375C).", "Our DFT code, RPA@r²SCAN dielectric matrix at one q-point with its ground state (4 atoms, 4 k-points, 1,121 empty bands, 150 eV screening cutoff): 6 s on 16 vCPUs (AMD EPYC).", "Our DFT code, DD-RSH-CAM single point (4 atoms, 108 k-points): 13 s on 16 vCPUs (AMD EPYC).", "Our DFT code, DD-RSH-CAM's screened stand-in single point with band energies (4 atoms, 108 k-points, bands at 2 k-points): 21 s on 16 vCPUs (AMD EPYC).", "Our DFT code, r²SCAN single point, 2 runs (4 atoms): 5 s (72 k-points) and 7 s (294 k-points) on 4 vCPUs (AMD EPYC).", "Our DFT code, r²SCAN single point with band energies, 3 runs (4 atoms): from 4 s (72 k-points, bands at 13 k-points) to 10 s (72 k-points, bands at 66 k-points) on 4 vCPUs (AMD EPYC), summing to 18 s.", "Our DFT code, HSE06 single point with band energies (4 atoms, 108 k-points, bands at 2 k-points): 22 s on 16 vCPUs (Intel Xeon).", "Our DFT code, r²SCAN DFPT Γ-point phonons, permittivity and Born charges with their ground state (4 atoms, 245 k-points, 700-point k-mesh for the density and further k-points of its own for the field's response): 1.8 min on 4 vCPUs (Intel Xeon Platinum 8375C).", "pydefect, finite-size charge corrections, 26 runs: 2 to 3 s each on 4 vCPUs (AMD EPYC), summing to 55 s.", "Its runs, timed or not, include those on the perfect crystal, and the semilocal search for the defect's structures."]}}